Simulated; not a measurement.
{"formula": "Al6C3N2", "space_group": "R-3m", "property": "point defect", "of": {"defect": "Si on N's site"}, "method": {"name": "HSE06 supercell at one k-point, with the atoms held where r²SCAN left them after a search in PBEsol, and corrected for its size", "program": "VASP 6.6.1, with our DFT code for the band gap and the permittivities, and pydefect 0.10.1 for the correction", "known_error": "Only two deep acceptors' levels were checked, which were 0.06 and 0.13 eV deeper than measured; those tests had no host whose gap r²SCAN closes."}, "notes": ["Charges from +1 to −1 were calculated, in a supercell of 99 atoms whose images lie 9.8 Å apart. There, at one mean-value k-point, away from Γ, VASP relaxed six defect structures with PBEsol, and then, with r²SCAN, the best at each charge that the defect held. A relaxation stops, often at its first step in the second functional, once it is predicted to gain under 4 meV more in the first or 8 meV in the second, and that gain is counted. One that runs out of steps may have up to 50 meV left. The size correction (after Kumagai and Oba) uses a static permittivity of 12.2 to 13.2 by axis, from our DFT code's perturbation theory with r²SCAN. That functional gives this crystal next to no gap, so the permittivity is a rough one, from a coarse k-mesh that avoids the points of high symmetry, and with the response to a field in HSE06.", "A shallow level's depth isn't the hybrid's own, since the model takes its mass and permittivity from the study in r²SCAN."], "caution": "Some of these results are doubtful; see the notes after them.", "structure": {"cell": {"a": 3.257, "c": 40.257}, "sites": [["Al", "6c", 0, 0, 0.0873], ["Al", "6c", 0, 0, 0.1893], ["Al", "6c", 0, 0, 0.3087], ["C", "3a", 0, 0, 0], ["C", "6c", 0, 0, 0.1349], ["N", "6c", 0, 0, 0.2636]], "relaxed_in": "r²SCAN", "starting_structure": "a measured one from the Crystallography Open Database"}, "values": {"host_band_gap_eV": 0.41, "stable_charges": [0, -1], "transition_levels": [{"charges": "0/-1", "above_valence_band_eV": 0.16, "below_conduction_band_eV": 0.25, "kind": "shallow acceptor"}]}, "ground_state": {"method": "r²SCAN", "program": "our DFT code", "energy_above_hull_meV_per_atom": 101, "magnetic_order": "none"}, "notes_on_the_results": {"notes": ["VASP then ran HSE06 on two of the defect's structures and on the perfect cell, with the atoms held. Those are the states that were stable in r²SCAN or might become so, and the hybrid hasn't tested any other charge. The valence-band top is the perfect cell's highest level, moved by r²SCAN's step from its k-point to the true top, and the gap of 0.4 eV is HSE06's by our DFT code.", "As the Fermi level rises through the gap, the defect's charge goes from 0 to −1. (0/−1) is shallow: no deeper state of its hole was found, and a hydrogen-like model with a calculated band mass of 1.9 free-electron masses binds it by roughly 0.16 eV. No positive state was found to be stable in the gap.", "Counting from the valence-band top, the study from r²SCAN's energies, in the same gap, has (0/−1) shallow, about 0.16 eV from the valence-band top by a hydrogen-like model.", "At a charge of −1, it has 4 Al at 2.16 to 2.29 Å, where N had 4 Al at 1.81 to 2.01 Å.", "In HSE06 some of the charge is in a band at a charge of 0, so that state is left out.", "These further numbers aren't settled. A state at a charge of 0 isn't counted, since some of the charge is in a band. If it is counted, then by HSE06's own states, at 0 and −1, (0/−1) lies 0.06 eV above the valence-band top. The energy of so spread a hole depends on the cell. At its one k-point, the perfect crystal's highest filled level lies 0.12 eV below the valence-band top, and the hole gains up to 0.12 eV by exchange with itself.", "With so narrow a gap in r²SCAN the bands are far from parabolic, so the band mass is rough, and so is a shallow level's depth. Only the nearest neighbours are listed, so longer bonds may be left out.", "In r²SCAN the crystal's bands meet or nearly do, so its step to the valence-band top is rough.", "The remaining notes are on the crystal's structure and ground state.", "The ground state's bands, in r²SCAN, touch or overlap only slightly, and that functional can close a real gap."]}, "run_times": {"this_property": ["Our DFT code, r²SCAN single point (11 atoms, 100 k-points): 5 s on 4 vCPUs (AMD EPYC).", "Our DFT code, HSE06 single point (11 atoms, 128 k-points): 14 s on 16 vCPUs (AMD EPYC).", "Our DFT code, r²SCAN single point with band energies (11 atoms, 196 k-points, bands at 4 k-points): 6 s on 4 vCPUs (AMD EPYC).", "Our DFT code, r²SCAN DFPT permittivity and Born charges with their ground state (11 atoms, 100 k-points): 41 s on 16 vCPUs (AMD EPYC).", "Our DFT code, HSE06 DFPT permittivity and Born charges with their ground state (11 atoms, 100 k-points): 31 min on 16 vCPUs (AMD EPYC).", "Our DFT code, r²SCAN DFPT Γ-point phonons with their ground state (11 atoms, 100 k-points): 2.1 min on 16 vCPUs (AMD EPYC).", "pydefect, finite-size charge corrections, 13 runs: 2 to 3 s each on 4 vCPUs (AMD EPYC), summing to 30 s.", "Its runs, timed or not, include those on the perfect crystal, and the semilocal search for the defect's structures."]}}